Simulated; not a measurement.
{"formula": "Sc2HfVO6", "space_group": "R3", "property": "altermagnetism and spin splitting", "method": {"name": "r²SCAN+U (U = 1 eV on V)", "program": "dft", "known_error": "Its classing of a given order agreed with a second analysis for all 137 antiferromagnets in our tests, so it is as sure as the calculated order and structure."}, "notes": ["These values belong to the calculated collinear order, which may well not be the real one, and another order would have others.", "The values leave out spin–orbit coupling.", "The remaining notes are on the crystal's structure and ground state.", "In our tests on oxides, the gap in r²SCAN with a U missed measured ones by 0.5 eV on average, and was about as often too wide as too narrow.", "r²SCAN+U can choose the wrong magnetic order, or give one to a crystal that really has none."], "structure": {"cell": {"a": 5.333, "c": 14.326}, "sites": [["Sc", "3a", 0, 0, 0], ["Sc", "3a", 0, 0, 0.4956], ["Hf", "3a", 0, 0, 0.2076], ["V", "3a", 0, 0, 0.7025], ["O", "9b", 0.0061, 0.7091, 0.1052], ["O", "9b", 0.0312, 0.3581, 0.2695]], "relaxed_in": "r²SCAN+U (U = 1 eV on V)", "starting_structure": "a calculated one from the Alexandria database"}, "values": {"is_altermagnet": false, "largest_spin_moment_within_a_sphere_μB": 2.21}, "ground_state": {"method": "r²SCAN+U", "program": "dft", "energy_above_hull_meV_per_atom": 47, "magnetic_order": "antiferromagnetic"}, "notes_on_the_results": {"notes": ["In the calculated order, spins are opposed in 2/3 of the V–V pairs at 5.33 Å and in 2/3 at 5.68 Å. The real crystal's pattern can be another.", "It isn't an altermagnet, since a translation takes one spin's atoms to the other's, which makes the two spins' bands the same at every k-point. None of the orders that were searched is one."]}}